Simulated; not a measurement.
{"formula": "CoPSe", "space_group": "Pbca", "property": "Seebeck coefficient against doping and temperature", "of": {"carriers": "holes"}, "method": {"name": "Boltzmann equation at a constant relaxation time, on r²SCAN's bands with spin–orbit coupling", "program": "The DFT code and BoltzTraP2 26.3.1", "known_error": "In our tests on 18 doped crystals with gaps under 1 eV in r²SCAN, it missed 76 measured coefficients by 24 μV/K in the median, and nine in ten by under 100. Our checks add no k-points between the lines that a note describes, so a value can occasionally be off by several times what they show, above all where many bands cross near an edge, as in a supercell."}, "notes": ["Each mass is that of one parabolic band with as many holes and the same conductivity or Seebeck coefficient. Those are of the holes alone, and count the undoped crystal's own among them.", "The values without an axis are for grains of all orientations side by side.", "While one sign of carrier conducts, the coefficient depends on how the relaxation time changes with energy, and not on its length. The second set of values has scattering in proportion to the density of states, which in doped crystals missed measurements by more, nearly always falling short, and sometimes had the wrong sign.", "The highest power factor is sought among the dopings of 10¹⁷ to 10²¹ per cm³ that give the coefficient the carriers' own sign, and leave the Fermi level within 0.5 eV of the gap.", "Doping only moves the Fermi level in the static crystal's bands, which is crude at 10²¹ per cm³. Phonon drag and polarons are left out, and whether the crystal can be so doped or so heated isn't calculated."], "caution": "Some of these results are doubtful; see the notes after them.", "structure": {"cell": {"a": 5.577, "b": 5.659, "c": 11.191}, "sites": [["Co", "8c", 0.0135, 0.1787, 0.1198], ["P", "8c", 0.1264, 0.6807, 0.5648], ["Se", "8c", 0.1184, 0.0703, 0.3237]], "relaxed_in": "r²SCAN", "starting_structure": "a calculated one from the Materials Project"}, "values": {"net_doping_per_cm3": [1e+18, 1e+19, 1e+20, 1e+21], "seebeck_coefficient_microvolt_per_K": {"300 K": [544, 347, 163, 58], "600 K": [644, 448, 257, 105], "900 K": [205, 485, 319, 145]}, "seebeck_coefficient_with_scattering_by_density_of_states_microvolt_per_K": {"300 K": [490, 294, 115, -11], "600 K": [576, 380, 186, 21], "900 K": [236, 416, 241, 61]}, "seebeck_coefficient_by_axis_microvolt_per_K": {"a": {"300 K": [548, 351, 167, 61], "600 K": [651, 456, 264, 118], "900 K": [130, 489, 331, 160]}, "b": {"300 K": [551, 354, 169, 58], "600 K": [647, 451, 258, 97], "900 K": [318, 489, 313, 134]}, "c": {"300 K": [524, 328, 145, null], "600 K": [629, 434, 245, 114], "900 K": [37, 467, 320, 158]}}, "conductivity_over_relaxation_time_1e18_per_ohm_m_s": {"300 K": [0.044, 0.44, 4.1, 27], "600 K": [0.033, 0.33, 3.2, 23], "900 K": [0.075, 0.25, 2.3, 18]}, "conductivity_over_relaxation_time_by_axis_1e18_per_ohm_m_s": {"a": {"300 K": [0.027, 0.27, 2.5, 17], "600 K": [0.021, 0.21, 2.0, 15], "900 K": [0.054, 0.17, 1.6, 13]}, "b": {"300 K": [0.073, 0.72, 6.9, 49], "600 K": [0.058, 0.58, 5.5, 40], "900 K": [0.12, 0.43, 4.0, 30]}, "c": {"300 K": [0.032, 0.32, 2.7, null], "600 K": [0.021, 0.21, 1.9, 13], "900 K": [0.055, 0.15, 1.4, 11]}}, "undoped_seebeck_coefficient_microvolt_per_K": {"600 K": 158, "900 K": 22}, "undoped_seebeck_coefficient_with_scattering_by_density_of_states_microvolt_per_K": {"600 K": 174, "900 K": 91}, "undoped_seebeck_coefficient_by_axis_microvolt_per_K": {"a": {"600 K": 62, "900 K": -65}, "b": {"600 K": 267, "900 K": 165}, "c": {"600 K": 7, "900 K": -161}}, "undoped_conductivity_over_relaxation_time_1e18_per_ohm_m_s": {"600 K": 0.0023, "900 K": 0.07}, "undoped_conductivity_over_relaxation_time_by_axis_1e18_per_ohm_m_s": {"a": {"600 K": 0.0016, "900 K": 0.052}, "b": {"600 K": 0.0037, "900 K": 0.1}, "c": {"600 K": 0.0016, "900 K": 0.055}}, "undoped_carriers_of_each_sign_per_cm3": {"600 K": 4.1e+16, "900 K": 1.6e+18}, "fermi_level_below_the_valence_band_top_eV": {"300 K": [-0.1, -0.04, 0.03, 0.18], "600 K": [-0.27, -0.15, -0.02, 0.15], "900 K": [-0.41, -0.29, -0.1, 0.11]}, "conductivity_mass_in_electron_masses": {"300 K": [0.64, 0.65, 0.69, 1.1], "600 K": [0.84, 0.85, 0.89, 1.3], "900 K": [1.2, 1.2, 1.2, 1.6]}, "seebeck_mass_in_electron_masses": {"300 K": [1.5, 1.5, 1.5, 2.0], "600 K": [1.6, 1.6, 1.7, 1.9], "900 K": [1.8, 1.8, 1.8, 1.9]}, "highest_power_factor_over_relaxation_time_1e10_W_per_m_K2_s": {"300 K": 11, "600 K": 27, "900 K": 39}, "doping_at_that_power_factor_per_cm3": {"300 K": 1e+20, "600 K": 4e+20, "900 K": 7e+20}, "seebeck_coefficient_at_that_power_factor_microvolt_per_K": {"300 K": 148, "600 K": 150, "900 K": 171}, "gap_of_these_bands_eV": 0.86}, "ground_state": {"method": "r²SCAN", "program": "dft", "energy_above_hull_meV_per_atom": 0, "magnetic_order": "none"}, "notes_on_the_results": {"notes": ["The undoped crystal's own electrons and holes change the coefficient by 10 μV/K or more up to 10¹⁹ per cm³ at 900 K, and the second set's often at heavier doping and lower temperature too. Those values hang on the gap, and on giving electrons and holes the same relaxation time. r²SCAN usually makes a gap too narrow.", "The bands have a gap of 0.86 eV, against a gap of 0.86 eV without spin–orbit coupling.", "Within 0.3 eV of their top, the valence bands have maxima at a point near k = (0, 0.33, 0.22) (4 valleys), at a point near k = (0, 0.35, 0) (2 valleys, 0.16 eV lower) and at a point near k = (0.33, 0, 0.28) (4 valleys, 0.27 eV lower). Here k is in the reciprocal axes of the conventional cell. Valleys with a barrier of under 15 meV between them count as one. Where two bands cross, the interpolation can make the crossing look like a valley.", "The sums count the calculated bands' states within 1.2 eV of the band edges, with BoltzTraP2's limit on the Fermi function's argument (fd._FD_XMAX) set to 60. For the second set, our script finds the mean squared velocity at each energy in bins of 0.005 meV, on up to eight randomly shifted k-meshes.", "BoltzTraP2 interpolated the bands from 597 k-points that symmetry leaves distinct, and misses further points near the edges by about 2 meV. The crystal's lattice planes lie up to 11.2 Å apart, so each k-point near a band edge was put on a line of 12 across the zone, at right angles to those planes. As a check, the sums were repeated with lines of half as many, and with a Fourier series that is smoother from one line to the next, each time with other random shifts. That changes the given tables of Seebeck coefficients and conductivities by 5% or less, with a coefficient's size taken as at least 86 μV/K and at most 500. Any that it changes by over 5%, or doesn't give, is null, as is an axis's coefficient wherever its conductivity is. So is any mass or power factor that rests on one, or itself changes by over 10%, or whose best doping isn't settled.", "The undoped values hang on the gap, and the coefficient above all on the assumption that electrons and holes have the same relaxation time. At 600 K they hold only for a perfect crystal, since a real one's defects can outnumber so few carriers. At 300 K so few carriers cross the gap that they aren't given.", "The remaining notes are on the crystal's structure and ground state.", "At its size, the gap in r²SCAN is typically 20 to 40% too narrow, by our tests, and can be under half the real one."]}, "run_times": {"this_property": ["r²SCAN+SOC single point with band energies, 4 runs (24 atoms, 48 k-points): from 48 s (bands at 30 k-points) to 2.1 min (bands at 121 k-points) on 16 vCPUs (AMD EPYC), summing to 6.0 min.", "r²SCAN+SOC single point with band energies, 3 runs (24 atoms, 48 k-points, bands at 112 k-points): 3.9 to 6.0 min each on 16 vCPUs (Intel Xeon), summing to 15 min.", "BoltzTraP2, band interpolation and Boltzmann transport, 3 runs (24 atoms, 24 bands): from 16 s (597 irreducible k-points) to 22 s (410 irreducible k-points) on 4 vCPUs (AMD EPYC), summing to 55 s.", "BoltzTraP2, band interpolation and search for valleys (24 atoms, 24 bands, 267 irreducible k-points): 3 s on 4 vCPUs (Intel Xeon).", "Together these used 5.6 vCPU-hours."]}}